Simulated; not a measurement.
{"step": "Ru(hfac)2(CO)2* → Ru(hfac)(CO)2* + hfac*", "covered_by": "hfac*, 1 in the cell, or 0.6 a nm²", "abbreviations": {"hfac": "hexafluoroacetylacetonate, C5HO2F6"}, "face": "Ru(0001)", "about": "Part of a network of reactions for the thermal atomic layer deposition of Ru on itself. The slab was cut from the crystal at rev-vdW-DF2's lattice (a = 2.711, c = 4.276 Å), and is 6.4 Å thick, with its lowest 50% of atoms held. In rev-vdW-DF2's tests of this slab with Cl, CO and an adatom, a finer k-mesh than the energies' moved an energy of adsorption by up to 0.01 eV (0.5%), a wider cell (where the site was the same) by 0.01 eV (0.6%), and more held layers by 0.07 eV (3.3%), where the percentages are of those energies' mean size.", "method": "Plane-wave PAW DFT in our DFT code. rev-vdW-DF2 made the structures and vibrations, from starts that learned potentials proposed, and r²SCAN+rVV10, optB88-vdW and RPBE are single points on those structures. optB88-vdW is close kin to rev-vdW-DF2, so their agreement shows little. RPBE has no dispersion, so it binds large fragments too weakly, to the slab and to each other. A star marks what is adsorbed. Energies are electronic, with no zero-point energy unless they say so. PET-MAD ran with D3 dispersion. The slab is Ru100, with its lowest 50 atoms held, in a cell of 1.59 nm² by 27.5 Å, with a dipole correction. Its k-mesh is 2×2 shifted for structures and 3×3 shifted for energies, which are extrapolated from a Gaussian smearing of 0.2 eV. Each energy had a search for lower electronic states. rev-vdW-DF2's also tested for a magnet, and the other methods have spin only where it found one. In a bond or a structure the slab's atoms are marked (s) and the layer's (l), and z is from the slab's highest atom under the layer alone. Atoms count as bonded within 1.22 times the sum of their covalent radii plus 0.1 Å, and hollows of different stacking aren't told apart. Wavenumbers are with the slab held still, so by the reduced mass the stretch of a bond to one of its atoms is too low, by up to about half where that atom is much the lighter. The layer is held still too, so the stretch of a heavy atom's bond to one of its light atoms can be several times too low. The layer's copies are spectators, and whatever the equation names is added to them. Every structure has that same count, which stay whole on the slab but are arranged anew, and its energy is taken against the layer alone, as its own search arranged it, which needn't be the lowest way. What is added can squeeze the spectators into the rest of a small cell, which can cost more than on a wide face at this coverage. Only a metal atom that is added, bare or in a complex, may bond to spectators, and not if one of its ligands is their like. Any other bond to one counts as another species, and so as another step. Whether such a layer would form, or last at a process's temperature, isn't tested here. Each reactant and product is at its lowest found, in a cell of its own with the whole layer. But Ru(hfac)2(CO)2* was sought by landing the free molecule, so a lower form may lie behind a barrier. A path may pass through such a form, and the values still count from the given one.", "the_layer_alone_in_rev-vdW-DF2": {"copies_by_their_bonds": {"C to 1 Ru (×2); C to 2 Ru; O to 2 Ru (×2)": 1}}, "search": "The learned potential PET-MAD began 32 scans, tried tops in 96 further arrangements of the spectators, and refined the lowest. A further search put DFT's top on the clean face among the spectators. DFT tried only the lowest few paths, and a lower one may exist. Moves between sites, of the spectators too, are taken to be faster than the step.", "known_errors": ["Against 15 barriers of small molecules on Ru, Rh, Ir and NiAl, derived from measurements (three are those of functionals that match molecular beams, one of them RPBE), the mean absolute error was 0.41 eV (46% of the mean size) in rev-vdW-DF2, 0.50 (55%) in r²SCAN+rVV10, 0.35 (39%) in optB88-vdW and 0.16 (18%) in RPBE. On average rev-vdW-DF2 put the 7 from the gas 0.56 eV (77%) too low, the 5 splittings on the surface 0.29 eV (31%) too low and the 3 recombinations 0.28 eV (22%) too high. In rev-vdW-DF2, 29 differences between them of over 0.2 eV (0.87 on average) were 58% off, and 86% had the right sign. So rev-vdW-DF2 missed our pass mark (0.2 eV and 25%, with differences under 50% off and 85% right in sign). RPBE met it. Trends between faces are barely tested. No measured case had a halogen, a precursor or a large ligand, or was on Mo or a silicide.", "In all 26 whole reactions that were checked against tabulated enthalpies (of metal halides, carbonyls and RuO₄), all four methods put the way from the gaseous precursor to the film too far uphill, by a mean 1.6 to 1.9 eV a molecule (47% to 57% of the mean size). Their spread doesn't show this error, and how it's shared among the steps is unknown.", "That check is of clean faces. Among spectators only two values were checked, water's binding among O on Ru and CO's barrier to burning among O on Rh (with 0.44 of a layer, against the measured 0.5), and the mean absolute error was 0.18 eV (20% of the mean size) in rev-vdW-DF2, 0.33 (37%) in r²SCAN+rVV10, 0.18 (21%) in optB88-vdW and 0.27 (30%) in RPBE. These are too few for a pass.", "A lower arrangement may exist. A fragment that is no step's reactant has seldom had such a start.", "Of 161 random states and tops on covered faces, a search twice as long from another seed found one lower by over 0.1 eV for 29 (18%), by 1.12 eV at most, and only a higher one for 25. It found one for 1 of the 2 that had none.", "In 14 random cases with no spin in the narrower cells, VASP's r²SCAN+rVV10 gave the saddles' heights over their two ends within 0.008 eV of this program's on average (1.0% of their mean size), and 0.04 eV at worst."], "outcome": "The top is a saddle that was converged on DFT's forces, with a negative curvature along its mode. DFT relaxations from its two sides gave the structures before and after it. Those could stop at 0.05 eV/Å, so either may be a shelf and no true minimum. It's the highest point of a path of several stages, not all of which DFT followed. ", "top_above_the_reactants_eV": {"covered": {"rev-vdW-DF2": 0.99, "r²SCAN+rVV10": 1.34, "optB88-vdW": 1.16, "RPBE": 0.02, "range": "1.32 eV, 150% of their mean size (0.35 eV without RPBE)"}}, "top_above_the_free_molecule_eV": {"covered": {"rev-vdW-DF2": -2.28, "r²SCAN+rVV10": -3.11, "optB88-vdW": -2.39, "RPBE": 1.66, "range": "4.77 eV, 202% of their mean size (0.83 eV without RPBE)", "signs": "differ, but only by RPBE's"}}, "rates": {"about": "By transition-state theory, at kT/h over the highest in free energy of the top and the two sides, with no tunnelling, diffusion or count of equivalent paths. Where two fragments meet, a constant is per site, and is to be multiplied by both coverages. The adsorbate's atoms vibrate harmonically on a rigid slab, with imaginary modes and those under 50 cm⁻¹ raised to that, which understates the entropy of what is loosely bound. They leave out the layer's own vibrations and the entropy of its arrangements. The products apart have no energy here, so no rise to them is counted.", "°C": [200, 300, 400], "forward": {"rev-vdW-DF2_zero_point_change_to_the_top_eV": -0.03, "rev-vdW-DF2_prefactor_over_the_top_at_300_°C_per_s": "5.7e+13", "log10_rate_constant_per_s": {"rev-vdW-DF2": [3.4, 5.3, 6.6], "r²SCAN+rVV10": [-0.3, 2.2, 4.0], "optB88-vdW": [1.6, 3.8, 5.3], "RPBE": [13.0, 13.1, 13.1], "range": [13.3, 10.9, 9.1], "range_without_RPBE": [3.7, 3.1, 2.6]}}, "from_the_gas": {"about": "Of an ideal gas that is trapped at every collision, and then either leaves or takes this step, on 15 sites a nm². It assumes a free way to where the path begins, which may be a ready hole in the layer, so the real chance may be orders of magnitude lower.", "collisions_per_site_and_s_at_10_Pa": [3400.0, 3100.0, 2800.0], "log10_chance_per_collision_if_the_way_in_is_free": {"rev-vdW-DF2": [0.0, 0.0, 0.0], "r²SCAN+rVV10": [0.0, 0.0, 0.0], "optB88-vdW": [0.0, 0.0, 0.0], "RPBE": [-25.5, -22.5, -20.3], "range": [25.5, 22.5, 20.3], "range_without_RPBE": [0.0, 0.0, 0.0]}}}, "in_rev-vdW-DF2": {"apart": {"Ru(hfac)2(CO)2*": "O to 1 Ru (×3); C to 1 Ru (×5)"}, "along_the_path": {"before": {"eV_against_the_top_on_the_structures_mesh": -0.48, "parting_Ru1–O6_Å": 2.21, "bonded": "Ru to 2 Ru; C to 3 Ru; O to 1 Ru (×3); C to 1 Ru (×3)"}, "top": {"eV_against_the_top_on_the_structures_mesh": 0.0, "parting_Ru1–O6_Å": 2.22, "bonded": "Ru to 3 Ru; C to 2 Ru; O to 1 Ru (×2); O to 2 Ru; C to 1 Ru (×3); F to 1 Ru"}, "after": {"eV_against_the_top_on_the_structures_mesh": -0.38, "parting_Ru1–O6_Å": 2.55, "bonded": "Ru to 3 Ru; C to 2 Ru; O to 1 Ru (×3); C to 1 Ru (×4); F to 1 Ru"}}, "at_the_top": {"bonds_to_the_slab_Å": {"Ru1–Ru(s)": [2.85, 2.88, 2.92], "C2–Ru(s)": [1.96, 2.25], "O3–Ru(s)": [2.23], "O6–Ru(s)": [2.25, 2.32], "C7–Ru(s)": [2.16], "C8–Ru(s)": [2.28], "C10–Ru(s)": [2.21], "O11–Ru(s)": [2.08], "F15–Ru(s)": [2.39]}, "own_bonds_Å": {"Ru1–C2": 2.12, "C2–O3": 1.24, "Ru1–C4": 1.86, "C4–O5": 1.16, "Ru1–O6": 2.22, "O6–C7": 1.42, "C7–C8": 1.48, "C8–C10": 1.44, "C10–O11": 1.36, "C10–C12": 1.53, "C12–F13": 1.35, "C12–F14": 1.34, "C12–F15": 1.4, "C7–C16": 1.53, "C16–F17": 1.35, "C16–F18": 1.36, "C16–F19": 1.36, "Ru1–O20": 2.1, "O20–C21": 1.27, "C21–C22": 1.39, "C22–C24": 1.39, "Ru1–O25": 2.1, "C24–O25": 1.27, "C24–C26": 1.54, "C26–F27": 1.35, "C26–F28": 1.35, "C26–F29": 1.35, "C21–C30": 1.55, "C30–F31": 1.35, "C30–F32": 1.35, "C30–F33": 1.34}, "bader_charge_e": -1.63, "bader_charges_e": {"Ru1": 1.03, "C2": 0.49, "O3": -1.06, "C4": 0.96, "O5": -1.08, "O6": -1.01, "C7": 0.39, "C8": -0.11, "C10": 0.51, "O11": -0.99, "C12": 1.71, "F13": -0.64, "F14": -0.61, "F15": -0.62, "C16": 1.72, "F17": -0.63, "F18": -0.64, "F19": -0.62, "O20": -1.04, "C21": 0.81, "C22": 0.0, "C24": 0.81, "O25": -1.05, "C26": 1.78, "F27": -0.62, "F28": -0.61, "F29": -0.62, "C30": 1.78, "F31": -0.61, "F32": -0.62, "F33": -0.62}, "work_function_eV": {"the_layer_alone": 5.46, "with_it": 5.54}, "wavenumbers_cm-1": "92i 13 22 33 41 46 54 54 67 71 79 83 85 91 104 105 117 119 126 139 145 158 160 181 187 204 230 244 245 251 262 270 287 306 311 321 325 330 344 365 379 388 398 423 448 457 466 475 487 491 498 506 511 515 543 562 563 571 584 615 633 655 672 699 717 719 744 745 769 795 812 869 924 933 952 1002 1034 1073 1080 1089 1100 1115 1123 1134 1146 1156 1163 1196 1201 1269 1274 1400 1431 1460 1522 1572 1982 3072 3161", "to_the_nearest_spectators_Å": ["F18–F(l) 2.64"]}}, "notes": ["On the clean face, the saddle's mode hardly changes the reacting Ru–O distance, so it's mainly another motion, such as a turn, a slide or an approach to the slab.", "The two faces' tops are bound in unlike ways, so their difference includes a change of path.", "In RPBE the reactant lies above the free molecule at this structure, so barriers and rates from that state mean little there."], "doubts": ["The barrier to getting through the layer from the gas has no estimate here, and may be what limits this step.", "Some of these results are doubtful; see the notes after them."], "notes_on_the_results": {"doubts": ["In rev-vdW-DF2 1 of 6 starts of Ru(hfac)2(CO)2* didn't stay as they were. The lowest of those became Ru(hfac)2(CO)* + CO*, 0.05 eV above the given state, which may be short-lived."]}, "run_times": ["a search for a fragment's layers with the learned potential PET-MAD (212 atoms): 6,185 s on 16 vCPUs (AMD EPYC).", "anneals by molecular dynamics, and relaxations with a learned potential, and not DFT (114 atoms): 73 s on one shared H100.", "relaxations with a learned potential, and not DFT (114 atoms): 2 s on one shared H100.", "rev-vdW-DF2 relaxation of a slab in our DFT code, 5 runs (114 atoms): 189 to 342 s each on 16 vCPUs (AMD EPYC, Intel Xeon).", "a run of our DFT code that needed more memory, 2 runs (114 to 147 atoms): 409 to 1,175 s each on 16 vCPUs (AMD EPYC).", "rev-vdW-DF2 single point on a slab in our DFT code, with a search for lower electronic states, 2 runs (114 to 147 atoms): 427 to 745 s each on 32 vCPUs (AMD EPYC).", "a search for a fragment's poses with the learned potential PET-MAD (133 atoms): 2,227 s on 16 vCPUs (AMD EPYC).", "a search for a step's saddles with the learned potential PET-MAD, 3 runs (133 to 147 atoms): 1,564 to 8,297 s each on 16 vCPUs (AMD EPYC, Intel Xeon).", "a search for a fragment's poses among spectators with the learned potential PET-MAD (147 atoms): 2,079 s on 16 vCPUs (AMD EPYC).", "rev-vdW-DF2 search for a saddle and its ends in our DFT code, with the learned potential PET-MAD choosing the steps (147 atoms): 3,496 s on 16 vCPUs (Intel Xeon).", "r²SCAN+rVV10 single point on a slab in our DFT code, with a search for lower electronic states, 2 runs (114 to 147 atoms): 446 to 600 s each on 16 vCPUs (AMD EPYC).", "optB88-vdW single point on a slab in our DFT code, with a search for lower electronic states, 2 runs (114 to 147 atoms): 130 to 209 s each on 16 vCPUs (AMD EPYC).", "RPBE single point on a slab in our DFT code, with a search for lower electronic states, 2 runs (114 to 147 atoms): 150 to 201 s each on 16 vCPUs (AMD EPYC, Intel Xeon).", "rev-vdW-DF2 single point on a slab in our DFT code, with a search for lower electronic states (114 atoms): 128 s on 16 vCPUs (Intel Xeon).", "rev-vdW-DF2 force constants of an adsorbate by finite differences in our DFT code, 6 runs (147 atoms): 1,397 to 5,492 s each on 16 vCPUs (AMD EPYC, Intel Xeon)."]}